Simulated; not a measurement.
{"formula": "Ba6Y2Co4O15", "space_group": "P2/c", "property": "effective masses", "method": {"name": "r²SCAN+U without spin–orbit coupling or phonons, as the bare bands' conductivity masses, averaged over each edge's carriers at 300 K", "program": "The DFT code and BoltzTraP2 26.3.1"}, "notes": ["A carrier's mass is the harmonic mean over directions.", "The distance to the next band is the least at one k-point, among the states within 0.1 eV of the edge.", "The moments are held in their order, which a real crystal may have lost at 300 K. Another order, even of nearly the same energy, can halve or double a heavy mass.", "Values are capped at 50 mₑ. A heavier mass is only rough, and the interpolation's noise can make it far too light.", "These masses can depend strongly on the U, and with the same U two codes differed by a quarter in one of our tests. Real carriers in such a crystal may hop as small polarons, which are left out.", "The remaining notes are on the crystal's structure and ground state.", "In our tests on oxides, the gap in r²SCAN with a U missed measured ones by 0.5 eV on average, and was about as often too wide as too narrow.", "r²SCAN+U can choose the wrong magnetic order, or give one to a crystal that really has none."], "caution": "Some of these results are doubtful; see the notes after them.", "structure": {"cell": {"a": 7.982, "b": 5.981, "c": 18.304, "beta": 90.97}, "sites": [["Ba", "2e", 0, 0.2089, 0.25], ["Ba", "2f", 0.5, 0.1707, 0.25], ["Ba", "4g", 0.0199, 0.2506, 0.5888], ["Ba", "4g", 0.4975, 0.2529, 0.9224], ["Y", "4g", 0.2456, 0.2469, 0.411], ["Co", "4g", 0.2338, 0.2789, 0.763], ["Co", "4g", 0.2464, 0.2467, 0.0637], ["O", "2e", 0, 0.6934, 0.25], ["O", "4g", 0.0422, 0.269, 0.1074], ["O", "4g", 0.2351, 0.0111, 0.5029], ["O", "4g", 0.2345, 0.484, 0.993], ["O", "4g", 0.2494, 0.0472, 0.8359], ["O", "4g", 0.2796, 0.4589, 0.3095], ["O", "4g", 0.3005, 0.1467, 0.6808], ["O", "4g", 0.4685, 0.2575, 0.0892]], "relaxed_in": "r²SCAN+U (U = 2.3 eV on Co)", "starting_structure": "a calculated one from the Materials Project"}, "values": {"electron_mass_mₑ": 26, "electron_masses_by_direction_mₑ": {"along a": 8.9, "along b": "over 50", "along c": "over 50"}, "electron_density_of_states_mass_mₑ": 12, "effective_density_of_conduction_states_at_300_K_per_cm3": 1e+21, "distance_to_the_next_conduction_band_of_its_spin_eV": 0.0, "hole_mass_mₑ": "over 50", "hole_masses_by_direction_mₑ": {"along b": "over 50", "at 6° from a": "over 50", "at 6° from the normal to the ab plane": "over 50"}, "hole_density_of_states_mass_mₑ": 18, "effective_density_of_valence_states_at_300_K_per_cm3": 1.9e+21, "distance_to_the_next_valence_band_of_its_spin_eV": 0.0}, "ground_state": {"method": "r²SCAN+U", "program": "dft", "energy_above_hull_meV_per_atom": 0, "magnetic_order": "antiferromagnetic"}, "notes_on_the_results": {"notes": ["Electrons: 8.95 mₑ along a, 320 along b and 13000 along c, with a harmonic mean of 26.1. Their density-of-states mass, with all bands and valleys, is 11.7 mₑ. Two bands of one spin meet at the edge, to within 5 meV.", "Holes: 71 mₑ along b, 93 at 6° from a and 170 at 6° from the normal to the ab plane, with a harmonic mean of 98. Their density-of-states mass, with all bands and valleys, is 18.1 mₑ. At the edge's own wavevector, the next band of its spin lies 0.01 eV lower. Among the states within 0.1 eV of the edge, that vertical distance falls to zero.", "The gap of these bands, 1.86 eV, is well under HSE06's, 3.21, but HSE06 can overstate the gaps of such compounds, so either may be the nearer.", "The magnetic cell is twice as large as the crystal's primitive cell. That folds the bands, so the next band can be the same one, brought from another wavevector.", "A check of the slopes at some points suggests that the interpolation makes the holes about 13% too heavy."], "on_the_method": {"known_error": "We have no test on magnets or on bands as narrow as its electrons' and holes', whose masses depend strongly on the functional and the U, and whose real carriers often hop as small polarons."}}, "run_times": {"this_property": ["r²SCAN+U single point with band energies, 9 runs (108 atoms, 24 k-points, spin-polarised): from 1.9 min (bands at 1 k-point) to 15 min (bands at 108 k-points) on 16 vCPUs (AMD EPYC), summing to 88 min.", "BoltzTraP2, band interpolation and Boltzmann transport (108 atoms, 56 bands, 36 irreducible k-points): 7 s on 4 vCPUs (AMD EPYC).", "Together these used 24 vCPU-hours."]}}